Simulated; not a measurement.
{"formula": "MnCuSb", "space_group": "F-43m", "property": "altermagnetism and spin splitting", "method": {"name": "r²SCAN", "program": "dft", "known_error": "Its classing of a given order agreed with a second analysis for all 137 antiferromagnets in our tests, so it is as sure as the calculated order and structure."}, "notes": ["The values leave out spin–orbit coupling.", "The remaining notes are on the crystal's structure and ground state.", "r²SCAN can give a metal moments that are too large, or that the real one lacks, and can choose the wrong order.", "r²SCAN's large moments on Mn made several metals' volumes over 5% too large in our tests."], "structure": {"cell": {"a": 6.086}, "sites": [["Mn", "4a", 0, 0, 0], ["Cu", "4c", 0.25, 0.25, 0.25], ["Sb", "4b", 0.5, 0.5, 0.5]], "relaxed_in": "r²SCAN", "starting_structure": "a calculated one from the Materials Project"}, "values": {"is_altermagnet": false, "largest_spin_moment_within_a_sphere_μB": 4.2}, "measured": ["Measured: ordered moment 3.9 μB (cubic, for Mn, 4.2 K).", "Measured: ordered moment 3.95 μB (cubic half-Heusler, for Mn)."], "ground_state": {"method": "r²SCAN", "program": "dft", "energy_above_hull_meV_per_atom": 28, "magnetic_order": "antiferromagnetic"}, "notes_on_the_results": {"notes": ["In the calculated order, spins are opposed in 2/3 of the Mn–Mn pairs at 4.30 Å and in none at 6.09 Å. The real crystal's pattern can be another.", "It isn't an altermagnet, since a translation takes one spin's atoms to the other's, which makes the two spins' bands the same at every k-point. None of the orders that were searched is one."]}}